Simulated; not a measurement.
{"formula": "Sr2Mn3Sb2O2", "space_group": "I4/mmm", "property": "Mössbauer parameters", "of": {"nucleus": "121Sb"}, "method": {"name": "r²SCAN", "program": "dft", "known_error": "In our tests its isomer shifts missed 16 measured ones by 0.5 mm/s on average, and its quadrupole couplings missed 83 measured ones of various elements, three of them Sb's, by 10% in the median."}, "notes": ["The parameters are for atoms at rest. Velocities are for the γ ray of 37.13 keV. The coupling is eQVzz, for the ground level's tabulated quadrupole moment Q of −543 mb (Stone, IAEA, INDC(NDS)-0833, 2021).", "The hyperfine field rests on the calculated magnetic order, leaves out its orbital and dipolar parts, and isn't given as a value. At Sb in Pd₂MnSb it was 15% too large (Phys. Rev. C 13, OSTI 7362589).", "The isomer shift is against InSb, from the density at the nucleus by a straight line that is fitted to the measured shifts of 16 sites. In our tests that line put InSb itself at +0.47 mm/s, and not at zero. How well it ranks similar crystals hasn't been tested.", "Spin–orbit coupling is left out, which can move the gradients at and beside Sb. In our tests it moved some heavy elements' by next to nothing, and Bi's in Bi₂Se₃ by over half.", "The gradients are those of the magnetic state, whose order, uneven filling of the orbitals or slight distortion can give a site a gradient or an asymmetry that the structure's symmetry forbids.", "The remaining notes are on the crystal's structure and ground state.", "r²SCAN can give a metal moments that are too large, or that the real one lacks, and can choose the wrong order.", "r²SCAN's large moments on Mn made several metals' volumes over 5% too large in our tests."], "caution": "The crystal's structure or ground state is in some doubt; see the notes after the results.", "structure": {"cell": {"a": 4.228, "c": 20.055}, "sites": [["Sr", "4e", 0, 0, 0.4199], ["Mn", "2a", 0, 0, 0], ["Mn", "4d", 0, 0.5, 0.25], ["Sb", "4e", 0, 0, 0.1648], ["O", "4c", 0, 0.5, 0]], "relaxed_in": "r²SCAN", "starting_structure": "a calculated one from the Materials Project"}, "values": {"sites": {"Sb": {"isomer_shift_mm_per_s": 1.5, "quadrupole_coupling_mm_per_s": -0.59, "Vzz_1e21_V_per_m2": 1.34, "asymmetry": 0.54, "Vzz_axis": "along c", "contact_hyperfine_field_T": null}}}, "ground_state": {"method": "r²SCAN", "program": "dft", "energy_above_hull_meV_per_atom": 0, "magnetic_order": "antiferromagnetic"}, "notes_on_the_results": {"notes": ["At Sb the calculation gives a contact hyperfine field of size 18.5 T.", "By Löwdin's projections, Sb's valence shell holds 1.57 s and 4.22 p electrons, of which the p orbital along the axis of Vzz holds 1.42 electrons, and the two across it 1.40 each on average. These counts move charge from anions to cations, so they compare only between sites with like neighbours, and to about 0.03 electron. In our tests an imbalance of under 0.2 electron followed the gradient poorly. In a few test crystals an s electron was worth about −19 mm/s of shift, and a p electron +1.", "The remaining notes are on the crystal's structure and ground state.", "In its magnetic order, a distortion strains the crystal by up to 0.3% and shifts atoms by up to 0.01 Å, which is averaged out in the structure that is given."]}, "run_times": {"this_property": ["r²SCAN single point with electric field gradients, 2 runs (18 atoms, spin-polarised): 25 s (252 k-points) and 64 s (512 k-points) on 16 vCPUs.", "r²SCAN single point (18 atoms, 252 k-points, spin-polarised): 23 s on 16 vCPUs (AMD EPYC).", "Together these used 30 vCPU-minutes."]}}